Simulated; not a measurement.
{"formula": "YbOCl", "space_group": "R-3m", "property": "core-level shift in X-ray photoemission", "of": {"line": "O 1s", "reference": "IrO₂, in space group 136"}, "method": {"name": "r²SCAN without spin–orbit coupling, with a core electron taken out of one atom in a supercell of 96 atoms, and the valence electrons relaxed (ΔSCF). Our own script subtracts the reference crystal's result", "program": "VASP 6.6.1, with our DFT code and pydefect 0.10.1 for a charged supercell's images", "known_error": "Our only tests on magnets were ten lines of Fe, Co, Ni, NiO, Co₃Sn₂S₂, CuBi₂O₄ and VN (to which r²SCAN gives moments), of which divalent Cu's lay 1.5 eV below the measured one, and the others from 0.7 below to 0.4 above, while in ionic oxides without moments most lines were about 1 eV too high."}, "notes": ["The hole leaves the supercell charged. The screening part includes a correction of +0.45 eV for its periodic images, with the electrons' permittivity of 3.5 to 4.0 that our DFT code gives in PBEsol+U.", "Counted from the valence band's top, as the known error's measurements of such crystals are too, a shift tells as much of that top as of the atom's charge. Counted from the Fermi level, as most spectra are, the line would lie higher by up to that top's real distance from the conduction band. The top is r²SCAN's, whose error differs between kinds of state, so a small shift between two crystals with unlike tops may be the functional's.", "A positive shift is a higher binding energy than the reference's. The initial-state part is from the level's depth in the ground state, and the screening part is positive where the hole is screened less well than in the reference. Satellites, vibrations and surfaces are left out.", "The level's depth is from the crystal's own cell, and the screening part from two runs of the supercell with the same settings, with the hole and without. There the hole's atom is a species of its own, and the others may have softer PAW files.", "The reference was calculated at its measured structure.", "The remaining notes are on the crystal's structure and ground state.", "r²SCAN binds trivalent Yb too weakly, by about 0.6 eV for each Yb atom beyond its usual error, and divalent YbCl₂ by 0.4, in our tests against measurement. It also puts Yb's filled 4f levels too high, which narrows the gap of a compound of divalent Yb or closes it.", "Beside the open 4f shell of trivalent Ce, Eu or Yb, the gap in r²SCAN+rVV10 usually opens at the 4f levels, and was 4 to 8 times too narrow in our tests on five oxides.", "r²SCAN+rVV10 can choose the wrong magnetic order, or give one to a crystal that really has none."], "caution": "Some of these results are doubtful; see the notes after them.", "structure": {"cell": {"a": 3.71, "c": 27.546}, "sites": [["Yb", "6c", 0, 0, 0.1157], ["O", "6c", 0, 0, 0.1968], ["Cl", "6c", 0, 0, 0.3872]], "relaxed_in": "r²SCAN+rVV10", "starting_structure": "a calculated one from the Materials Project"}, "values": {"binding_energy_shift_eV": null, "counted_from": "the valence band's top", "reference_counted_from": "the Fermi level"}, "ground_state": {"method": "r²SCAN+rVV10", "program": "our DFT code", "energy_above_hull_meV_per_atom": 0, "magnetic_order": "ferromagnetic", "kind_of_order_is_decided_in_this_method": false}, "notes_on_the_results": {"notes": ["Without any hole, VASP's electrons ended with other moments or a much narrower gap, and so not in the crystal's own state. These numbers are that other state's, and aren't counted as this crystal's values.", "These are the figures that aren't counted. O: 525.47 eV, which is 4.53 lower than in IrO₂: −3.38 from the level's depth in the ground state, and −1.16 from the screening of the hole.", "The spins were started in the crystal's ferromagnetic order. The reference, IrO₂, is calculated with no moments allowed, so any shift includes what the moments themselves do. The hole changes its atom's valence moment from 0.7 to 0.0 μB. A real line then has satellites, and this is the energy of its best screened part.", "The f states of Yb are treated as ordinary bands, without spin–orbit coupling or a correction for their correlation. If they lie at the valence band's top, the energy, which is counted from there, is less sure than usual. This treatment puts Yb's 4f level too high, which raises the energy wherever that level is the top. For the hole's screening alone, Yb is taken as divalent, with its 4f electrons held in the core.", "The remaining notes are on the crystal's structure and ground state.", "Only estimates put some other structures of this formula higher, so one may still be lower. They rest partly on a stored DFT result in our DFT code's r²SCAN, shifted by a fit to the scale of our DFT code's r²SCAN+rVV10, and partly on a structure that a learned potential relaxed, and DFT didn't.", "The magnetic order is undecided, since the lowest states are too close to rank with confidence.", "The gap depends on the order: in r²SCAN+rVV10 and on the same k-points, another state, with opposed spins and no net moment, has a gap that is 0.08 eV wider."]}, "run_times": {"this_property": ["Our DFT code, PBEsol+U DFPT permittivity and Born charges with their ground state (6 atoms, 432 k-points, 576-point k-mesh for the field's response in a reduced basis, 1,536-point k-mesh for the sum of the electric susceptibility, spin-polarised): 4.2 min on 16 vCPUs (Intel Xeon).", "pydefect, image-charge correction: 2 s on 4 vCPUs (AMD EPYC).", "Its runs, timed or not, include those on its reference."]}}